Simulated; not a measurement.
{"fragment": "SiCl3N(C(CH3)(NCH3))(CH3)", "formula": "SiC4H9N2Cl3", "face": "CoSi₂(111)", "about": "Part of a network of reactions for the thermal atomic layer deposition of CoSi2 on itself. The slab was cut from the crystal at rev-vdW-DF2's lattice (a = 5.349 Å), and is 10.7 Å thick, with its lowest 50% of atoms held and Si outermost. In rev-vdW-DF2 it had the lowest surface energy of 18 endings of 9 low-index faces that aren't polar, each in its smallest cell, at chemical potentials midway between those of the film's equilibria with its two neighbouring solids. In rev-vdW-DF2's tests of this slab with Cl, CO and an adatom, a finer k-mesh than the energies' moved an energy of adsorption by up to 0.02 eV (1.6%), a wider cell (where the site was the same) by 0.01 eV (1.2%), and more held layers by 0.09 eV (7.5%), where the percentages are of those energies' mean size.", "method": "Plane-wave PAW DFT. rev-vdW-DF2 made the structures and vibrations, from starts that learned potentials proposed, and r²SCAN+rVV10, optB88-vdW and RPBE are single points on those structures. optB88-vdW is close kin to rev-vdW-DF2, so their agreement shows little, and RPBE has no dispersion, so it binds large fragments too weakly. A star marks what is adsorbed. Each fragment is alone in its cell on a clean face, where a film that grows is crowded and rough. Energies are electronic, with no zero-point energy unless they say so. The slab is Co48Si96, with its lowest 72 atoms held, in a cell of 1.49 nm² by 30 Å, with a dipole correction. Its k-mesh is 2×2 shifted for structures and 3×3 shifted for energies, which are extrapolated from a Gaussian smearing of 0.2 eV. Each energy had a search for lower electronic states. rev-vdW-DF2's also tested for a magnet, and the other methods have spin only where it found one. Free molecules and solids were relaxed in rev-vdW-DF2 too, in cells and meshes of their own, and each method has one cutoff for them and the slab. Atoms count as bonded within 1.22 times the sum of their covalent radii plus 0.1 Å, and hollows of different stacking aren't told apart. Wavenumbers are with the slab held still, so by the reduced mass the stretch of a bond to one of its atoms is too low, by up to about half where that atom is much the lighter.", "search": "The learned potential PET-MAD relaxed 112 starts, which were made by bringing the free molecule down onto the face, so a form that lies behind a barrier isn't among them. It then tried 96 changes to the lowest. Another learned potential relaxed 144 more starts. DFT relaxed 4 of the proposed structures.", "known_errors": ["Against 9 binding energies of H, O and small molecules on Ru, Rh and Ir, derived from measurements, the mean absolute error was 0.33 eV (29% of the mean size) in rev-vdW-DF2, 0.49 (43%) in r²SCAN+rVV10, 0.33 (29%) in optB88-vdW and 0.29 (25%) in RPBE. In rev-vdW-DF2, all of them were too strong. RPBE's error is mostly that of NH₃ and two alkanes, which it binds too weakly or not at all. In rev-vdW-DF2, 7 differences between them of over 0.2 eV (0.61 on average) were 25% off, and 100% had the right sign. So rev-vdW-DF2 missed our pass mark (0.2 eV and 25%, with differences under 50% off and 85% right in sign). Trends between faces are barely tested. No measured case had a halogen, a precursor or a large ligand, or was on Mo or a compound.", "A random 75 early fragments were searched again, about three times as hard and from another seed. In rev-vdW-DF2 that found a state over 0.1 eV lower (3% of a mean formation energy) in 6 of them, by at most 0.8 eV. The larger ones among them had had about 50 to 65 starts on PET-MAD, where later ones have 112."], "adsorption_energy_eV": {"reaction": "SiCl3N(C(CH3)(NCH3))(CH3)(g) → SiCl3N(C(CH3)(NCH3))(CH3)*", "rev-vdW-DF2": -0.64, "r²SCAN+rVV10": -0.84, "optB88-vdW": -0.75, "RPBE": 1.33, "range": "2.17 eV, 244% of their mean size (0.20 eV without RPBE)", "signs": "differ, but only by RPBE's"}, "formation_energy_eV": {"reaction": "4 CH4(g) + 2 NH3(g) + SiH4(g) + 3 HCl(g) → SiCl3N(C(CH3)(NCH3))(CH3)* + 10 H2(g)", "rev-vdW-DF2": 0.82, "r²SCAN+rVV10": 1.09, "optB88-vdW": 0.56, "RPBE": 4.27, "range": "3.71 eV, 220% of their mean size (0.53 eV without RPBE)", "signs": "agree"}, "desorption": {"about": "Whole, by detailed balance with an ideal gas, assuming that every collision sticks with no barrier, on 15 sites a nm². It may react sooner. The adsorbate's atoms vibrate harmonically on a rigid slab, with imaginary modes and those under 50 cm⁻¹ raised to that, which understates the entropy of what is loosely bound.", "°C": [200, 300, 400], "rev-vdW-DF2_zero_point_change_on_adsorbing_eV": 0.03, "unbound_at_this_structure_or_too_weakly_bound_for_a_rate_in": ["rev-vdW-DF2", "r²SCAN+rVV10", "optB88-vdW", "RPBE"]}, "in_rev-vdW-DF2": {"bonded": "N to 1 Co and 1 Si; C to 1 Si", "bonds_to_the_slab_Å": {"N5–Si(s)": [1.88], "N5–Co(s)": [2.06], "C6–Si(s)": [2.05]}, "own_bonds_Å": {"C1–N5": 1.48, "N5–C6": 1.51, "C6–C7": 1.53, "C6–N11": 1.49, "N11–C12": 1.48, "N11–Si16": 1.72, "Si16–Cl17": 2.05, "Si16–Cl18": 2.05, "Si16–Cl19": 2.06}, "bader_charge_e": -1.16, "bader_charges_e": {"C1": 0.28, "N5": -1.26, "C6": 0.1, "C7": 0.0, "N11": -1.43, "C12": 0.3, "Si16": 2.91, "Cl17": -0.74, "Cl18": -0.74, "Cl19": -0.74}, "work_function_eV": {"clean": 5.15, "with_it": 4.72}, "d_band_centre_of_the_bonded_atoms_when_clean_eV": -1.25, "largest_move_of_a_slab_atom_Å": 0.18, "wavenumbers_cm-1": "30 37 55 74 85 110 137 163 177 183 198 213 228 247 260 285 293 324 346 353 403 434 470 505 555 578 623 712 785 878 983 988 1052 1063 1074 1084 1090 1147 1183 1354 1392 1405 1412 1427 1434 1438 1445 1449 2908 2929 2935 2981 2996 3002 3004 3008 3034", "poses_and_their_eV_above_it_on_the_structures_mesh": [["N to 1 Co and 1 Si; C to 1 Si", 0.0], ["N to 1 Si", 0.01], ["N to 1 Si", 0.02]], "structure_Å": "C1 0.00 0.00 2.25; H2 0.99 -0.20 1.80; H3 -0.07 1.08 2.44; H4 -0.06 -0.54 3.20; N5 -1.05 -0.47 1.31; C6 -2.46 -0.31 1.83; C7 -2.55 0.95 2.70; H8 -2.14 1.83 2.18; H9 -2.03 0.82 3.66; H10 -3.61 1.17 2.92; N11 -2.92 -1.52 2.55; C12 -1.91 -2.44 3.13; H13 -1.18 -2.74 2.38; H14 -2.42 -3.36 3.46; H15 -1.40 -2.00 4.01; Si16 -4.41 -1.64 3.41; Cl17 -5.22 -3.51 3.19; Cl18 -5.81 -0.26 2.83; Cl19 -4.10 -1.37 5.43; Co(s) -1.26 0.30 -0.59; Si(s) -0.35 -1.74 0.11; Si(s) -3.53 0.09 0.13"}, "run_times": ["a search for a fragment's poses with the learned potential PET-MAD (163 atoms): 2,315 s on 16 vCPUs (AMD EPYC).", "relaxations with a learned potential, and not DFT (163 atoms): 39 s on one shared H100.", "rev-vdW-DF2 relaxation of a slab, 5 runs (144 to 163 atoms): 66 to 566 s each on 16 vCPUs (AMD EPYC).", "rev-vdW-DF2 single point on a slab, with a search for lower electronic states, 3 runs (144 to 163 atoms): 41 to 985 s each on 16 vCPUs (AMD EPYC, Intel Xeon).", "r²SCAN+rVV10 single point on a slab, with a search for lower electronic states, 2 runs (144 to 163 atoms): 256 to 440 s each on 16 vCPUs (AMD EPYC).", "optB88-vdW single point on a slab, with a search for lower electronic states, 2 runs (144 to 163 atoms): 76 to 131 s each on 16 vCPUs (AMD EPYC, Intel Xeon).", "RPBE single point on a slab, with a search for lower electronic states, 2 runs (144 to 163 atoms): 65 to 125 s each on 16 vCPUs (AMD EPYC).", "a run of the DFT code that needed more memory (163 atoms): 937 s on 16 vCPUs (AMD EPYC).", "rev-vdW-DF2 single point on a slab, with a search for lower electronic states (163 atoms): 312 s on 32 vCPUs (AMD EPYC).", "rev-vdW-DF2 force constants of an adsorbate by finite differences in the DFT code, 4 runs (163 atoms): 935 to 1,642 s each on 16 vCPUs (AMD EPYC)."]}